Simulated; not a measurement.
{"formula": "ErP", "space_group": "Fm-3m", "property": "surface energy and work function", "of": {"face": "(1 1 0)", "termination": "half a plane of ErP, with ErP at 1.98 Å beneath it as cut"}, "method": {"name": "r²SCAN on a slab", "program": "our DFT code", "known_error": "In our r²SCAN tests, work functions were 0.2 eV too low on average and up to 0.7 (37 faces of 16 crystals), and five elements' mean surface energies within 21% of measurement; compounds' are untested."}, "notes": ["The surface stress is rough: in our test on one face of a metal, it went from 0.8 to 1.9 N/m with the mesh and the thickness.", "The cut leaves half of one plane on each side, and a face that ends in a whole plane can have very different values.", "The cut breaks 18.0 Er–P (2.80 Å) bonds per nm², for the two new faces together.", "The slab is bare and stoichiometric. A learned potential (PET-OMat) chose its cut and starting positions, from which r²SCAN relaxed it. A reconstruction may have been missed, and no other thickness was tried.", "The remaining notes are on the crystal's structure and ground state.", "Er is calculated as trivalent, with its 4f electrons held in the core, so their moment and levels are left out. Its PAW file is pslibrary's, regenerated with an added f projector that was set by agreement with VASP."], "structure": {"cell": {"a": 5.605}, "sites": [["Er", "4a", 0, 0, 0], ["P", "4b", 0.5, 0.5, 0.5]], "relaxed_in": "r²SCAN", "starting_structure": "a calculated one from the Materials Project", "slab": {"atoms": 32, "thickness_A": 15.9, "surface_cell": {"a": 5.61, "b": 7.93, "gamma": 90.0}}}, "values": {"surface_energy_J_per_m2": 1.34, "work_function_eV": 4.14, "tensile_surface_stress_averaged_over_directions_N_per_m": 0.6, "outer_atoms_move_out_from_slab_middle_A": {"Er": -0.24, "P": -0.03}}, "ground_state": {"method": "r²SCAN", "program": "our DFT code", "energy_above_hull_meV_per_atom": 0, "magnetic_order_without_4f_moments": "none"}, "notes_on_the_results": {"notes": ["Another cut of this face gives 1.69 J/m²."]}, "run_times": {"this_property": ["The learned potential PET-OMat, first guess at the structure, which DFT may not use (2 atoms): 9 s on 4 vCPUs (AMD EPYC).", "The learned potential PET-OMat, screening and relaxations of candidate slabs, 3 runs (at most 112 atoms): from 32 s to 34 s (both of those: 1 face) on 16 vCPUs (AMD EPYC), summing to 1.7 min.", "Our DFT code, r²SCAN relaxation in a fixed cell, 4 runs (cell with vacuum): from 12 s (12 atoms, 100 k-points, 4 steps) to 30 s (20 atoms, 60 k-points, 5 steps) on 16 vCPUs (AMD EPYC), summing to 85 s.", "Our DFT code, r²SCAN single point, 5 runs: from 27 s (2 atoms, 4,704 k-points) to 66 s (4 atoms, 2,352 k-points) on 4 vCPUs (AMD EPYC), summing to 4.0 min.", "Our DFT code, r²SCAN single point, 3 runs (cell with vacuum): from 17 s (16 atoms, 140 k-points) to 35 s (32 atoms, 70 k-points) on 16 vCPUs (AMD EPYC), summing to 83 s.", "Together these used 88 vCPU-minutes.", "These runs were for 4 cuts of its faces together."]}}